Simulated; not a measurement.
{"formula": "LiBiMgF6", "space_group": "P-31c", "property": "spin–orbit splittings at the band edges", "method": {"name": "r²SCAN with spin–orbit coupling", "program": "dft", "known_error": "In our tests on 11 semiconductors with no atom heavier than tellurium, r²SCAN's split-off energies were typically 5% under the measured ones (in Carrier and Wei, arXiv:cond-mat/0403409), while its gaps are usually too narrow, and its spin splittings have had only one test against measurement (Sakano et al., arXiv:1205.3005)."}, "notes": ["The bands, and so the gap, were made self-consistent with spin–orbit coupling, with no atom moved.", "The crystal has an inversion, which with time reversal keeps every level twofold, so no band's spins are split.", "Coordinates of k are in the reciprocal axes of the conventional cell.", "The remaining notes are on the crystal's structure and ground state.", "Without spin–orbit coupling, the gap in r²SCAN of a compound of Pb, Bi or Po can be far wider than the real one, as it is in PbTe and Bi₂Te₃.", "With spin–orbit coupling a gap in r²SCAN is usually too narrow, so it needn't be nearer the real one than the gap without."], "structure": {"cell": {"a": 5.147, "c": 9.881}, "sites": [["Li", "2c", "1/3", "2/3", 0.25], ["Bi", "2b", 0, 0, 0], ["Mg", "2d", "2/3", "1/3", 0.25], ["F", "12i", 0.0052, 0.3584, 0.6383]], "relaxed_in": "r²SCAN", "starting_structure": "a calculated one from the Alexandria database"}, "values": {"r²SCAN_gap_without_the_coupling_eV": 5.72, "r²SCAN_gap_with_the_coupling_eV": 4.59, "valence_top_at": "near k = (0.33, 0.33, 0.33)", "conduction_bottom_at": "near k = (0.33, 0.33, 0.29)", "valence_spin_splitting_meV": 0, "valence_spin_splitting_coefficient_α_eV_Å": 0, "conduction_spin_splitting_meV": 0, "conduction_spin_splitting_coefficient_α_eV_Å": 0}, "ground_state": {"method": "r²SCAN", "program": "dft", "energy_above_hull_meV_per_atom": 24, "magnetic_order": "none"}, "notes_on_the_results": {"notes": ["Without the coupling, neither edge is a threefold level that lies clear of the other bands, so no split-off energy is given."]}, "run_times": {"this_property": ["r²SCAN+SOC single point with band energies (18 atoms, 48 k-points, with a search for the band edges over many further k-points): 18 s on 16 vCPUs (Intel Xeon)."]}}